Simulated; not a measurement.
{"formula": "C16H16", "space_group": "P2_1/c", "property": "effective masses", "method": {"name": "r²SCAN+rVV10 without spin–orbit coupling or phonons, as the bare bands' conductivity masses, averaged over each edge's carriers at 300 K", "program": "The DFT code and BoltzTraP2 26.3.1", "known_error": "We have no test on crystals of molecules, whose masses depend strongly on the functional, and whose real carriers often hop as small polarons."}, "notes": ["A carrier's mass is the harmonic mean over directions.", "The distance to the next band is the least at one k-point, among the states within 0.1 eV of the edge.", "Coordinates of k are in the reciprocal axes of the conventional cell.", "The remaining notes are on the crystal's structure and ground state.", "In a crystal of molecules, the gap in r²SCAN+rVV10 was typically 35 to 45% narrower than by G₀W₀ in our tests."], "caution": "The crystal's structure or ground state is in some doubt; see the notes after the results.", "values": {"electron_mass_mₑ": 2.0, "electron_masses_by_direction_mₑ": {"along b": 1.3, "along c": 2.0, "normal to the bc plane": 3.8}, "electron_density_of_states_mass_mₑ": 2.0, "effective_density_of_conduction_states_at_300_K_per_cm3": 6.8e+19, "conduction_bottom_at": "zone-boundary point k = (0.5, 0, 0)", "distance_to_the_next_conduction_band_eV": 0.24, "hole_mass_mₑ": 2.1, "hole_masses_by_direction_mₑ": {"along a": 0.84, "along b": 5.4, "normal to the ab plane": 12}, "hole_density_of_states_mass_mₑ": 3.0, "effective_density_of_valence_states_at_300_K_per_cm3": 1.3e+20, "valence_top_at": "zone-boundary point k = (0.5, 0, 0)", "distance_to_the_next_valence_band_eV": 0.0}, "structure": {"cell": {"a": 4.729, "b": 12.163, "c": 9.144, "beta": 94.18}, "sites": [["C", "4e", 0.0901, 0.2032, 0.4882], ["C", "4e", 0.0893, 0.6877, 0.8976], ["C", "4e", 0.0926, 0.0079, 0.4422], ["C", "4e", 0.1805, 0.5844, 0.8609], ["C", "4e", 0.1845, 0.1159, 0.4095], ["C", "4e", 0.3362, 0.0465, 0.1706], ["C", "4e", 0.3697, 0.5681, 0.7371], ["C", "4e", 0.3835, 0.1323, 0.2911], ["H", "4e", 0.1222, 0.0555, 0.1167], ["H", "4e", 0.1589, 0.2143, 0.9619], ["H", "4e", 0.1548, 0.7583, 0.8355], ["H", "4e", 0.325, 0.6321, 0.6545], ["H", "4e", 0.3603, 0.2155, 0.2473], ["H", "4e", 0.3976, 0.6251, 0.1611], ["H", "4e", 0.4084, 0.0792, 0.7212], ["H", "4e", 0.4868, 0.059, 0.087]], "relaxed_in": "r²SCAN+rVV10", "starting_structure": "a measured one from the Crystallography Open Database"}, "ground_state": {"method": "r²SCAN+rVV10", "program": "dft", "energy_above_hull_meV_per_atom": 90, "magnetic_order": "none"}, "notes_on_the_results": {"notes": ["The remaining notes are on the crystal's structure and ground state.", "Its volume ends 7% smaller than in the measured structure from which it began. The calculation leaves out thermal and zero-point expansion.", "Another structure of this formula, one from the Materials Project in space group P-3m1, whose strongest bonds, judged by their lengths, form layers, lies 50 meV per atom below the crystal."]}, "run_times": {"this_property": ["r²SCAN+rVV10 single point with band energies, 6 runs (64 atoms, 24 k-points): from 23 s (bands at 142 k-points) to 68 s (bands at 320 k-points) on 16 vCPUs (Intel Xeon), summing to 4.0 min.", "BoltzTraP2, band interpolation and Boltzmann transport (64 atoms, 5 bands, 587 irreducible k-points): 22 s on 4 vCPUs (AMD EPYC).", "Together these used 65 vCPU-minutes."]}}